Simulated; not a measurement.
{"material": "amorphous Hf₈₆Ti₁₄ oxide", "family": "amorphous high-κ oxides", "design": {"base": "Hf", "second": "Ti", "second_percent": 14, "third": null, "third_percent": 0, "fourth": null, "fourth_percent": 0, "nitrogen": 0}, "nominal_atomic_percent": {"Hf": 28.67, "O": 66.67, "Ti": 4.67}, "method": "One cell of this glass, which learned potentials quenched from the melt and DFT then relaxed. One cell's values scatter about the glass's. Springs kept the hot anions from pairing. So fast a quench leaves more disorder than a real glass has, and the composition may really crystallise or unmix. VASP then calculated the cells in r²SCAN+rVV10 at one k-point, without spin. A cell counts as relaxed if no force is over 0.15 eV/Å. A learned potential proposes how the ions follow a strain or a field, and directions in which it slides are pinned. That can leave one cell's modulus a fifth too high. The moduli are Voigt's averages, an upper bound. Neighbours are counted within 1.32 times the cation's usual distance to its three nearest anions, and their means are over the cations. The mean bond length averages each kind of bond's median. The formation energy is from the elements' crystals and molecules, whose runs had their own cutoff and k-meshes, with no correction. The electrons' responses are plain r²SCAN's. The spectrum is of independent electrons on a finer mesh, with the empty bands raised by HSE06's shift. Tauc's line is fitted where α is 30,000 to 200,000 per cm, and no gap is given where it ends well below the cells' lowest transitions. The index is at 633 nm, from ε∞ in a finite field, with that spectrum's dispersion.", "check_against_measurements": {"summary": "Against measurements on dense films and bulk glasses of oxides and oxynitrides, this method's mean error, and its root-mean-square error in a change, were: density 1% low and 5% (45 cases); Young's modulus 18% low and 21% (29 cases); index 1% high and 3% (34 cases); dielectric constant κ 3% low and 37% (76 cases); Tauc gap 13% low and 23% (31 cases, and 1 with no value). Over amorphous materials of all sorts, they were 1% high and 2% for 50 bond lengths, and 1% high and 13% for 53 coordination numbers. No formation energy or thermal conductivity was compared.", "properties": {"density": {"bar": "met", "least_change_taken_as_resolved": "12%"}, "Young's modulus": {"bar": "missed, with an error in a change of 21% (23% among films), against a bar of 11% and 64% for predicting no change", "least_change_taken_as_resolved": "26%"}, "refractive index": {"bar": "missed, with an error in a change of 4.1% among films, against a bar of 3.5% and 19% for predicting no change", "least_change_taken_as_resolved": "7%"}, "dielectric constant κ": {"bar": "missed, with an error in a change of 37% (45% among films), against a bar of 15% and 90% for predicting no change", "least_change_taken_as_resolved": "57%"}, "Tauc gap": {"bar": "missed, with an error in a change of 23%, against a bar of 9% and 39% for predicting no change", "least_change_taken_as_resolved": "26%"}, "mean bond length": {"bar": "missed, with an error in a change of 2.7% among films, against a bar of 2% and 22% for predicting no change", "least_change_taken_as_resolved": "4%"}, "mean coordination number": {"bar": "missed, with an error in a change of 13% (15% among films), against a bar of 10% and 69% for predicting no change", "least_change_taken_as_resolved": "17%"}}}, "atoms_in_the_cell": {"Hf": 28, "O": 66, "Ti": 5}, "density_g_per_cm3": 8.851, "youngs_modulus_gpa": 168.488, "mean_coordination": 6.455, "mean_bond_length_angstrom": 2.082, "formation_energy_ev_per_atom": -3.68, "bulk_modulus_gpa": 143.957, "shear_modulus_gpa": 64.558, "failures": [], "structure_from_the_learned_potential": {"cubic_cell_side_angstrom": 10.586, "positions_angstrom": {"Hf": [[0.914, 10.41, 6.318], [6.447, 4.914, 8.815], [7.778, 7.442, 10.225], [9.398, 9.866, 9.468], [4.035, 7.184, 8.581], [3.804, 4.612, 3.196], [5.101, 1.398, 5.459], [6.573, 4.989, 1.393], [0.588, 2.967, 4.311], [0.105, 1.627, 1.208], [3.054, 4.438, 6.596], [2.024, 10.206, 9.053], [0.67, 3.11, 8.623], [8.071, 1.923, 6.944], [0.435, 6.965, 4.858], [8.136, 10.322, 2.198], [4.774, 2.222, 8.712], [9.317, 4.887, 6.276], [5.557, 8.045, 2.4], [7.879, 3.177, 3.68], [3.551, 8.711, 5.429], [2.619, 7.222, 0.979], [5.411, 1.948, 1.796], [2.86, 4.123, 0.047], [2.799, 0.085, 2.904], [0.745, 6.819, 8.764], [6.128, 6.155, 5.908], [6.203, 9.478, 7.447]], "O": [[7.262, 8.082, 6.479], [8.971, 8.839, 0.74], [6.418, 9.587, 1.293], [5.826, 3.741, 2.988], [6.755, 2.419, 5.381], [5.184, 10.024, 5.703], [0.018, 6.399, 6.873], [4.215, 8.994, 3.496], [5.933, 1.167, 10.389], [5.029, 3.875, 10.056], [4.308, 8.385, 0.779], [1.894, 8.933, 2.1], [7.572, 5.475, 7.267], [10.541, 5.007, 4.533], [1.178, 1.168, 8.0], [9.367, 3.426, 7.737], [2.364, 10.291, 4.825], [4.372, 1.363, 3.602], [4.484, 5.223, 5.077], [5.976, 6.878, 9.364], [0.935, 4.987, 9.482], [4.917, 5.26, 7.547], [2.343, 8.16, 9.462], [8.746, 1.002, 8.644], [9.732, 2.654, 2.776], [1.514, 2.576, 0.053], [2.494, 3.774, 4.5], [8.727, 0.799, 0.537], [4.105, 2.572, 6.695], [0.669, 7.339, 0.468], [9.12, 2.982, 5.312], [7.283, 7.012, 1.648], [1.532, 1.647, 2.734], [6.94, 2.936, 8.551], [2.942, 3.461, 8.644], [6.35, 6.99, 4.042], [7.446, 9.236, 9.144], [7.6, 4.978, 4.844], [2.371, 5.387, 1.876], [10.08, 7.365, 2.985], [2.36, 7.247, 4.762], [7.847, 8.985, 3.698], [4.862, 6.09, 2.052], [4.792, 9.177, 8.888], [2.615, 9.491, 7.141], [9.712, 2.923, 10.323], [7.731, 5.33, 10.309], [6.022, 0.961, 7.498], [0.382, 1.385, 5.372], [7.109, 1.309, 2.937], [3.645, 0.743, 9.409], [1.111, 3.84, 6.719], [2.531, 6.268, 7.538], [8.219, 4.916, 2.533], [4.851, 7.716, 6.708], [0.206, 9.381, 8.111], [3.803, 3.227, 1.644], [9.412, 7.44, 9.168], [7.12, 3.029, 0.962], [0.593, 10.47, 10.537], [10.425, 8.955, 5.378], [4.04, 0.386, 1.306], [8.2, 10.534, 6.257], [10.143, 10.343, 2.452], [8.895, 6.963, 5.15], [3.432, 6.012, 10.144]], "Ti": [[8.516, 8.922, 5.41], [8.138, 6.519, 3.526], [0.056, 8.586, 1.743], [8.089, 2.255, 10.103], [5.02, 10.092, 10.554]]}}, "structure_relaxed_by_dft": {"cubic_cell_side_angstrom": 10.569, "positions_angstrom": {"Hf": [[0.917, 10.385, 6.315], [6.426, 4.908, 8.799], [7.757, 7.445, 10.216], [9.39, 9.846, 9.46], [4.029, 7.185, 8.561], [3.785, 4.6, 3.196], [5.078, 1.388, 5.449], [6.535, 4.99, 1.388], [0.57, 2.958, 4.319], [0.106, 1.63, 1.211], [3.042, 4.435, 6.583], [2.04, 10.185, 9.051], [0.661, 3.096, 8.606], [8.051, 1.917, 6.932], [0.432, 6.95, 4.863], [8.137, 10.307, 2.204], [4.763, 2.224, 8.688], [9.305, 4.874, 6.273], [5.572, 8.047, 2.418], [7.857, 3.168, 3.671], [3.547, 8.691, 5.428], [2.648, 7.216, 0.985], [5.398, 1.95, 1.78], [2.844, 4.125, 0.043], [2.807, 0.093, 2.909], [0.749, 6.821, 8.758], [6.125, 6.13, 5.892], [6.206, 9.466, 7.427]], "O": [[7.25, 8.045, 6.468], [8.964, 8.826, 0.75], [6.436, 9.564, 1.286], [5.811, 3.745, 2.979], [6.742, 2.392, 5.36], [5.181, 9.996, 5.683], [0.01, 6.392, 6.868], [4.2, 8.976, 3.491], [5.948, 1.166, 10.363], [5.014, 3.872, 10.039], [4.335, 8.375, 0.766], [1.907, 8.93, 2.087], [7.558, 5.449, 7.254], [10.511, 5.002, 4.516], [1.191, 1.158, 7.983], [9.345, 3.405, 7.728], [2.382, 10.3, 4.837], [4.363, 1.383, 3.589], [4.477, 5.211, 5.069], [5.964, 6.877, 9.329], [0.93, 4.978, 9.453], [4.899, 5.258, 7.535], [2.347, 8.149, 9.468], [8.739, 0.992, 8.622], [9.707, 2.649, 2.771], [1.508, 2.57, 0.046], [2.481, 3.76, 4.499], [8.716, 0.795, 0.541], [4.105, 2.584, 6.682], [0.679, 7.324, 0.477], [9.101, 2.978, 5.303], [7.267, 6.999, 1.648], [1.529, 1.647, 2.73], [6.924, 2.929, 8.531], [2.927, 3.464, 8.617], [6.352, 6.964, 4.034], [7.418, 9.235, 9.14], [7.596, 4.959, 4.832], [2.36, 5.372, 1.866], [10.058, 7.357, 2.991], [2.36, 7.22, 4.735], [7.812, 8.967, 3.695], [4.828, 6.108, 2.055], [4.774, 9.183, 8.859], [2.62, 9.455, 7.14], [9.689, 2.912, 10.301], [7.703, 5.342, 10.294], [6.007, 0.962, 7.477], [0.34, 1.356, 5.359], [7.092, 1.31, 2.915], [3.646, 0.756, 9.413], [1.089, 3.827, 6.693], [2.517, 6.275, 7.517], [8.196, 4.897, 2.515], [4.852, 7.703, 6.691], [0.231, 9.352, 8.109], [3.799, 3.229, 1.631], [9.395, 7.467, 9.156], [7.102, 3.037, 0.954], [0.593, 10.455, 10.523], [10.407, 8.925, 5.38], [4.06, 0.372, 1.312], [8.157, 10.491, 6.267], [10.14, 10.327, 2.455], [8.872, 6.937, 5.145], [3.428, 6.007, 10.119]], "Ti": [[8.495, 8.89, 5.406], [8.146, 6.49, 3.504], [0.068, 8.568, 1.738], [8.065, 2.24, 10.087], [5.041, 10.068, 10.529]]}}, "run_times": ["melt and quench on the learned potential PET-MAD-S 1.6 (with VASP's single points, to correct its pressure), 6 runs (99 to 102 atoms): 3,629 to 7,085 s each on 4 vCPUs (AMD EPYC, Intel Xeon).", "r²SCAN+rVV10 relaxation in VASP, 6 runs (99 to 102 atoms): 556 to 4,049 s each on 16 vCPUs (AMD EPYC, Intel Xeon).", "r²SCAN response to a field in VASP, 4 runs (99 to 102 atoms): 804 to 2,053 s each on 16 vCPUs (AMD EPYC, Intel Xeon).", "r²SCAN+rVV10 force constants in VASP, 4 runs (99 to 102 atoms): 617 to 2,184 s each on 16 vCPUs (AMD EPYC, Intel Xeon).", "r²SCAN+rVV10 elastic constants in VASP, 6 runs (99 to 102 atoms): 1,114 to 2,210 s each on 16 vCPUs (AMD EPYC, Intel Xeon).", "HSE06 levels in VASP, 4 runs (99 to 102 atoms): 200 to 335 s each on 16 vCPUs (AMD EPYC, Intel Xeon).", "r²SCAN optical spectrum in VASP, 4 runs (99 to 102 atoms): 556 to 838 s each on 16 vCPUs (AMD EPYC, Intel Xeon)."]}